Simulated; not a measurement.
{"formula": "EuMgPb2", "space_group": "P4/mmm", "property": "Mössbauer parameters", "of": {"nucleus": "151Eu"}, "method": {"name": "r²SCAN", "program": "dft", "known_error": "In our tests its isomer shifts missed 26 measured ones by 1.3 mm/s on average, of a range of 14."}, "notes": ["The parameters are for atoms at rest. Velocities are for the γ ray of 21.54 keV. The coupling is eQVzz, for the ground level's tabulated quadrupole moment Q of +903 mb (Stone, IAEA, INDC(NDS)-0833, 2021).", "The isomer shift is against EuF₃, from the density at the nucleus by a straight line that is fitted to the measured shifts of 26 sites. It spreads the shifts of Eu(II) about half as widely again as they are measured. For Eu(III) it has held only in oxides and a fluoride. Beside Cl and Br, r²SCAN left that ion partly divalent, and its shift 4 mm/s too low. We haven't compared this nucleus's calculated couplings with measured ones.", "Spin–orbit coupling is left out, which can move the gradients at and beside Eu and Pb. In our tests it moved some heavy elements' by next to nothing, and Bi's in Bi₂Se₃ by over half.", "The gradients are those of the magnetic state, whose order, uneven filling of the orbitals or slight distortion can give a site a gradient or an asymmetry that the structure's symmetry forbids.", "In a metal, Eu that is really trivalent or of intermediate valence can come out too nearly divalent, with a shift that is several mm/s too low.", "The remaining notes are on the crystal's structure and ground state.", "r²SCAN puts Eu's filled 4f levels too high, which narrows the gap of a compound of divalent Eu or closes it, and its volume can be 5% too small.", "r²SCAN can choose the wrong magnetic order in a metal."], "values": {"sites": {"Eu": {"isomer_shift_mm_per_s": -9.1, "quadrupole_coupling_mm_per_s": -2.29, "Vzz_1e21_V_per_m2": -1.82, "asymmetry": 0, "Vzz_axis": "along c"}}}, "structure": {"cell": {"a": 4.943, "c": 4.58}, "sites": [["Eu", "1a", 0, 0, 0], ["Mg", "1c", 0.5, 0.5, 0], ["Pb", "2e", 0, 0.5, 0.5]], "relaxed_in": "r²SCAN", "starting_structure": "a calculated one from the Alexandria database"}, "ground_state": {"method": "r²SCAN", "program": "dft", "energy_above_hull_meV_per_atom": 33, "magnetic_order": "antiferromagnetic"}, "notes_on_the_results": {"notes": ["No hyperfine field is given, since in our tests at Eu and Gd its contact part was 3 to 8 times the whole measured field.", "The remaining notes are on the crystal's structure and ground state.", "Spin–orbit coupling takes the ground state's density of states at the Fermi level from 0.49 to 0.61 per eV per atom."]}, "run_times": {"this_property": ["r²SCAN single point with electric field gradients, 2 runs (8 atoms, spin-polarised): 41 s (882 k-points) and 65 s (1,764 k-points) on 16 vCPUs (Intel Xeon)."]}}